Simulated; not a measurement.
{"formula": "PdPb2", "space_group": "I4/mcm", "property": "sound speeds, the Debye temperature, and rough estimates of the thermal conductivity", "method": {"name": "Christoffel's equation for sound, starting from the crystal as relaxed in PBE+D3", "program": "dft", "run_in": "PBE+D3", "by_quantity": ["Debye temperature, longitudinal speed of sound, transverse speed of sound: PBE+D3, from the elastic constants"], "in_general": "The elastic constants, from strained cells in the ground state's own method, give the speeds and the Debye temperature. Cahill's model gives the conductivity of a glass, and Slack's formula a rough one for the crystal, with no scattering calculated and the anharmonicity guessed from Poisson's ratio. In our test on 51 measured crystals, with r²SCAN's elastic constants, Slack's was typically off by a factor of 2.6, either way. The ground state's own program gives the stresses. Our own scripts fit the elastic constants to them, and apply the published formulas."}, "values": {"longitudinal_sound_speed_of_a_polycrystal_in_km/s": 2.92, "shear_sound_speed_of_a_polycrystal_in_km/s": 1.33, "Debye_mean_of_the_sound_speeds_in_km/s": 1.49, "highest_sound_speed_in_any_direction_in_km/s": 3.06, "lowest_sound_speed_in_any_direction_in_km/s": 1.11, "acoustic_impedance_of_a_polycrystal_in_MRayl": 36.2, "Debye_temperature_from_the_elastic_constants_in_K": 155, "least_lattice_thermal_conductivity_at_300_K_by_Cahill's_model_in_W/(m_K)": 0.37, "lattice_thermal_conductivity_at_300_K_by_Slack's_formula_in_W/(m_K)": null}, "structure": {"cell": {"a": 6.918, "c": 5.823}, "sites": [["Pd", "4a", 0, 0, 0.25], ["Pb", "8h", 0.1619, 0.6619, 0]], "relaxed_in": "PBE+D3", "starting_structure": "a measured one from the Crystallography Open Database"}, "notes_on_the_results": {"notes": ["Sound, from the elastic constants by the DFT code's PBE+D3: in a polycrystal 2.92 km/s lengthwise and 1.33 in shear, from a bulk modulus of 76.4 GPa, a shear modulus of 21.9 GPa and a density of 12.41 g/cm³. Its acoustic impedance is 36.2 MRayl.", "The three waves' speeds in km/s are 3.04, 1.42 and 1.11 along a; 3.06, 1.11 and 1.11 along c. Over all directions they range from 1.11 to 3.06.", "Debye temperature: 155 K, from a mean speed of 1.49 km/s, which is over the single crystal's directions and weights the slowest waves most.", "Cahill's model gives 0.37 W/(m K) at 300 K for the conductivity that its lattice would have as a glass, which is roughly the least that it could have.", "In PBE+D3 it is a metal, whose electrons carry and scatter heat, so Slack's estimate is left out."]}, "run_times": {"this_calculation": ["PBE+D3 relaxation in a fixed cell for the elastic constants, 4 runs (6 atoms, 12×12×12 k-mesh): from 15 s (3 steps) to 27 s (4 steps) on 16 vCPUs (AMD EPYC), summing to 86 s."]}}